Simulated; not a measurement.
{"formula": "AgBiSF2", "space_group": "Cmcm", "property": "band gap", "method": {"name": "HSE06, without phonons or spin–orbit coupling, but for the values that name the coupling", "program": "dft", "known_error": "In our tests on 56 compounds of Tl, Pb or Bi, HSE06 without spin–orbit coupling missed the measured gap by 0.5 eV on average, and was usually too wide."}, "notes": ["The change that spin–orbit coupling makes to the gap is from HSE06 made self-consistent with it.", "In our tests on 16 gaps under 4 eV, HSE06 with the coupling was 0.2 eV narrower than measured on average, and it can be 1 eV narrower in an ionic crystal.", "Coordinates of k are in the reciprocal axes of the conventional cell."], "structure": {"cell": {"a": 3.839, "b": 14.141, "c": 7.263}, "sites": [["Ag", "4a", 0, 0, 0], ["Bi", "4c", 0, 0.2613, 0.25], ["S", "4c", 0, 0.896, 0.25], ["F", "8f", 0, 0.3076, 0.5613]], "relaxed_in": "r²SCAN", "starting_structure": "a calculated one from the Open Quantum Materials Database"}, "values": {"band_gap_eV": 3.19, "gap_type": "indirect", "valence_top_at": "zone-boundary point k = (0.5, 0.5, 0)", "conduction_bottom_at": "zone-boundary point k = (0, 1, 0)", "least_direct_gap_eV": 3.71, "least_direct_gap_at": "zone-boundary point k = (0, 1, 0)", "band_gap_with_spin_orbit_eV": 2.86, "least_direct_gap_with_spin_orbit_eV": 3.37}, "ground_state": {"method": "r²SCAN", "program": "dft", "energy_above_hull_meV_per_atom": 52, "band_gap_eV": 2.47, "band_gap_with_spin_orbit_eV": 2.15, "magnetic_order": "none"}, "run_times": {"this_property": ["HSE06 single point with band energies (10 atoms, 48 k-points, bands at 2 k-points): 19 s on 16 vCPUs (AMD EPYC).", "HSE06 single point (10 atoms, 36 k-points): 14 s on 16 vCPUs (AMD EPYC).", "HSE06+SOC single point (10 atoms, 36 k-points): 54 s on 16 vCPUs (AMD EPYC).", "Together these used 23 vCPU-minutes."]}}